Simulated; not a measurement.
{"formula": "Ag3SbSe2S2", "space_group": "C2", "property": "electronic permittivity and Born charges", "method": {"name": "HSE06 perturbation theory, with the ions held, on the structure from r²SCAN+rVV10", "program": "dft", "known_error": "In our tests of HSE06 on 19 crystals without moments, the electronic permittivity was typically 2% from the measured one, and at worst 35% too low."}, "notes": ["The structure's stability wasn't tested in HSE06.", "The values leave out spin–orbit coupling.", "The remaining notes are on the crystal's structure and ground state.", "r²SCAN+rVV10 puts Cu's and Ag's filled d levels too high, so such a compound's gap is typically 0.6 to 1.1 eV too narrow, and can close."], "caution": "Some of these results are doubtful; see the notes after them.", "values": {"electronic_permittivity": null, "refractive_index": null, "principal_refractive_indices": null, "birefringence": null, "reflectance_below_the_gap": null, "electronic_polarisability_Å3_per_formula_unit": null, "electronic_permittivity_tensor": null, "born_charges_e": null}, "structure": {"cell": {"a": 12.658, "b": 5.694, "c": 6.146, "beta": 118.6}, "sites": [["Ag", "2a", 0, 0, 0], ["Ag", "4c", 0.2189, 0.3446, 0.2693], ["Sb", "2b", 0, 0.4442, 0.5], ["Se", "4c", 0.1434, 0.1693, 0.8355], ["S", "4c", 0.1101, 0.6725, 0.3518]], "relaxed_in": "r²SCAN+rVV10", "starting_structure": "a calculated one from the Open Quantum Materials Database"}, "ground_state": {"method": "r²SCAN+rVV10", "program": "dft", "energy_above_hull_meV_per_atom": 42, "magnetic_order": "none"}, "notes_on_the_results": {"notes": ["The numbers that follow are only as calculated, and are too unsure to count as results. The response to a field didn't converge with the k-points of our usual mesh, and no finer one was run.", "Electronic permittivity ε∞, with the ions held: 7.53 along b, and from 7.19 to 8.33 in the plane of a and c, with a mean of 7.68. Well below the gap and above the vibrations, the mean gives a refractive index of 2.772, and the birefringence is 0.204.", "Born charges in e, as means over directions: Ag1 +1.21 (principal values +0.88, +1.30 and +1.43), Ag2 +1.00 (principal values +0.78, +1.07 and +1.13), Sb +2.98 (principal values +2.55, +3.11 and +3.27), Se −1.26 (principal values −1.68, −1.37 and −0.74), S −1.83 (principal values −2.57, −1.52 and −1.38).", "Where the gap without exact exchange is narrow or closed, as it is here, HSE06's electronic permittivity can be far off.", "The remaining notes are on the crystal's structure and ground state.", "The crystal's relaxation moved far from the starting structure."]}, "run_times": {"this_property": ["HSE06 single point (8 atoms, 48 k-points): 51 s on 16 vCPUs (AMD EPYC).", "HSE06 DFPT permittivity and Born charges with their ground state (8 atoms, 48 k-points): 11 min on 16 vCPUs (AMD EPYC).", "Together these used 3.2 vCPU-hours."]}}